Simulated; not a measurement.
{"formula": "MgTaCo2", "space_group": "Fm-3m", "property": "relaxed structure and formation energy", "method": {"name": "r²SCAN", "program": "dft", "known_error": "On magnetic metals in our tests, it missed measured formation enthalpies by 0.08 eV per atom and volumes by 2% on average. Its competing phases and elements may have used any of our builds. Put on one zero, their energies agreed within 0.13 meV per atom in nine of ten, but about one magnetic run in fifty ended in another state."}, "notes": ["A learned potential took the relaxation's first steps, and DFT finished it. No distortion of lower symmetry was looked for, except any that an order of spins or orbitals brings, so the crystal may be unstable against one.", "The values with spin–orbit coupling rest on a further run, with no atom moved and the spins started along c. All the others leave it out.", "The hull is built from a list of measured and predicted phases of these elements, in the same method. Most of those were relaxed by a learned potential and then loosely by DFT, which in a few left the potential's cell as it was.", "In our tests the cohesive energies of 22 transition metals missed by 0.4 eV per atom on average, and a compound carries its elements' errors in proportion.", "The states at the Fermi level are averaged over about 0.1 eV.", "The formation energy is relative to hcp Mg, bcc Ta and ferromagnetic fcc Co (lower in r²SCAN than its usual form).", "Our list of phases has no other structure of this formula, so none was compared.", "r²SCAN puts the magnetic metals Cr, Fe and Co too low in energy beside many of their compounds, so one that has been made can seem unstable, most of all where that element is among its competing phases. In our tests, the formation energies of CoSb, Co₂P, Zr₂Co, HfCo₂, FeGe, FeSi and Cr₃Si lay about 0.1 to 0.2 eV per atom above measured ones, but those of Pt's alloys with Cr or Fe (CrPt₃, FePt, FePt₃ and Fe₃Pt) lay about as far below.", "r²SCAN can give a metal moments that are too large, or that the real one lacks, and can choose the wrong order."], "caution": "Some of these results are doubtful; see the notes after them.", "structure": {"cell": {"a": 6.036}, "sites": [["Mg", "4a", 0, 0, 0], ["Ta", "4b", 0.5, 0.5, 0.5], ["Co", "8c", 0.25, 0.25, 0.25]], "relaxed_in": "r²SCAN", "before_relaxation": {"source": "a calculated one from the Alexandria database", "space_group": "Fm-3m", "cell": {"a": 6.034}, "sites": [["Mg", "4a", 0, 0, 0], ["Ta", "4b", 0.5, 0.5, 0.5], ["Co", "8c", 0.25, 0.25, 0.25]]}}, "values": {"formation_energy_eV_per_atom": -0.09, "energy_above_hull_meV_per_atom": 13, "cohesive_energy_eV_per_atom": 4.87, "band_gap_eV": 0.0, "states_at_fermi_level_per_eV_per_atom": 0.28, "unenhanced_sommerfeld_coefficient_mJ_per_K2_per_mol_of_atoms": 0.67, "density_g_per_cm3": 9.76, "volume_Å3_per_atom": 13.74, "magnetic_order": "antiferromagnetic", "kind_of_order_is_decided_in_this_method": true, "net_moment_μB_per_formula_unit": 0.0, "formation_energy_with_spin_orbit_eV_per_atom": -0.093, "band_gap_with_spin_orbit_eV": 0.0, "states_at_fermi_level_with_spin_orbit_per_eV_per_atom": 0.3, "dimensions_of_bonding": 3, "is_polar": false, "nearest_neighbours_Å": {"Mg–Co": 2.61, "Ta–Co": 2.61}, "neighbours": {"Mg": "8 Co at 2.61 Å and 6 Ta at 3.02 Å", "Ta": "8 Co at 2.61 Å and 6 Mg at 3.02 Å", "Co": "4 Ta at 2.61 Å, 4 Mg at 2.61 Å and 6 Co at 3.02 Å"}, "lowest_mixture_of_other_formulas": [{"formula": "TaCo", "space_group": "Pm-3m", "share_of_atoms": 0.5, "formation_energy_eV_per_atom": -0.207, "structure_is_from": "the Materials Project"}, {"formula": "Co", "share_of_atoms": 0.25}, {"formula": "Mg", "share_of_atoms": 0.25}], "energy_above_that_mixture_meV_per_atom": 13}, "notes_on_the_results": {"notes": ["The relaxed crystal is itself among the listed phases, one built by analogy with a form of TaCo₂Zn.", "In its magnetic order, a distortion strains the crystal by up to 2.1%, which is averaged out in the structure that is given."]}, "run_times": {"relaxation_and_ground_state": ["The learned potential PET-OMat, first guess at the structure, which DFT may not use (4 atoms): 6 s on 4 vCPUs (AMD EPYC).", "r²SCAN single point, 11 runs: from 3 s (4 atoms, 6×6×6 k-mesh, spin-polarised) to 15 s (8 atoms, 768 k-points, spin-polarised) on 4 vCPUs, summing to 75 s.", "r²SCAN relaxation (4 atoms, 9×9×9 k-mesh, spin-polarised, 5 steps): 6 s on 4 vCPUs (AMD EPYC).", "r²SCAN relaxation, 2 runs (spin-polarised): 12 s (8 atoms, 360 k-points, 6 steps) and 16 s (4 atoms, 16×16×16 k-mesh, 4 steps) on 16 vCPUs.", "r²SCAN single point with band energies (8 atoms, 768 k-points, bands at 207 k-points, spin-polarised): 11 s on 16 vCPUs (Intel Xeon).", "r²SCAN single point with density of states (8 atoms, 245 k-points, 1,960-point k-mesh for the density of states, spin-polarised): 18 s on 16 vCPUs (Intel Xeon).", "r²SCAN+SOC single point with density of states (8 atoms, 245 k-points, 1,960-point k-mesh for the density of states): 25 s on 16 vCPUs (Intel Xeon).", "Together these used 28 vCPU-minutes."]}}